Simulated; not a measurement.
{"step": "AlH(CH3)2* → Al(CH3)2* + H*", "face": "IrAl(110)", "about": "Part of a network of reactions for the thermal atomic layer deposition of IrAl on itself. The slab was cut from the crystal at rev-vdW-DF2's lattice (a = 3.006 Å), and is 6.5 Å thick, with its lowest 50% of atoms held and Al and Ir outermost. In rev-vdW-DF2 it had the lowest surface energy, by only 1 to 3%, of 8 endings of 5 low-index faces that aren't polar, each in its smallest cell, at chemical potentials midway between those of the film's equilibria with its two neighbouring solids. In rev-vdW-DF2's tests of this slab with Cl, CO and an adatom, a finer k-mesh than the energies' moved an energy of adsorption by up to 0.04 eV (2.2%), a wider cell (where the site was the same) by 0.02 eV (1.0%), and more held layers by 0.08 eV (4.1%), where the percentages are of those energies' mean size.", "method": "Plane-wave PAW DFT in our DFT code. rev-vdW-DF2 made the structures and vibrations, from starts that learned potentials proposed, and r²SCAN+rVV10, optB88-vdW and RPBE are single points on those structures. optB88-vdW is close kin to rev-vdW-DF2, so their agreement shows little, and RPBE has no dispersion, so it binds large fragments too weakly. A star marks what is adsorbed. Each fragment is alone in its cell on a clean face, where a film that grows is crowded and rough. Energies are electronic, with no zero-point energy unless they say so. The slab is Al32Ir32, with its lowest 32 atoms held, in a cell of 1.02 nm² by 25 Å, with a dipole correction. Its k-mesh is 2×2 shifted for structures and 3×3 for energies, which are extrapolated from a Gaussian smearing of 0.2 eV. Each energy had a search for lower electronic states. rev-vdW-DF2's also tested for a magnet, and the other methods have spin only where it found one. Wavenumbers are with the slab held still, so by the reduced mass the stretch of a bond to one of its atoms is too low, by up to about half where that atom is much the lighter. Reactants and products are each at their lowest found, and apart, from runs that aren't among those timed here. For a metal complex that any cycle doses, a whole silane, H2, O2, O3 and N2O, that is only among the forms in which it lands from the gas. Free molecules and solids were relaxed in rev-vdW-DF2 too, in cells and meshes of their own, and each method has one cutoff for them and the slab. Atoms count as bonded within 1.22 times the sum of their covalent radii plus 0.1 Å, and hollows of different stacking aren't told apart.", "search": "The learned potential PET-MAD began 18 scans and 40 guesses with the bonds half made, and refined the lowest, which it also tried at 24 other places. Another learned potential climbed from 32 copies of the lowest tops. A second search began from a low pose of AlH(CH3)2* that DFT had relaxed, and DFT also tried pulling that apart. DFT tried 4 of the lowest paths, and a lower one may exist. Moves between sites and conformers are taken to be faster than the step. One calculator jumped between all these structures, which is the likely cause of any warning on its trajectory's energy.", "known_errors": ["Against 15 barriers of small molecules on Ru, Rh, Ir and NiAl, derived from measurements (three are those of functionals that match molecular beams, one of them RPBE), the mean absolute error was 0.41 eV (46% of the mean size) in rev-vdW-DF2, 0.50 (55%) in r²SCAN+rVV10, 0.35 (39%) in optB88-vdW and 0.16 (18%) in RPBE. On average rev-vdW-DF2 put the 7 from the gas 0.56 eV (77%) too low, the 5 splittings on the surface 0.29 eV (31%) too low and the 3 recombinations 0.28 eV (22%) too high. In rev-vdW-DF2, 29 differences between them of over 0.2 eV (0.87 on average) were 58% off, and 86% had the right sign. So rev-vdW-DF2 missed our pass mark (0.2 eV and 25%, with differences under 50% off and 85% right in sign). RPBE met it. Trends between faces are barely tested. No measured case had a halogen, a precursor or a large ligand, or was on Mo or a silicide.", "In all 26 whole reactions that were checked against tabulated enthalpies (of metal halides, carbonyls and RuO₄), all four methods put the way from the gaseous precursor to the film too far uphill, by a mean 1.6 to 1.9 eV a molecule (47% to 57% of the mean size). Their spread doesn't show this error, and how it's shared among the steps is unknown.", "A random 162 steps were searched again on PET-MAD alone, about three times as hard and from another seed. In rev-vdW-DF2 its top was over 0.1 eV lower (about 14% of a typical barrier) in 24, and that much higher in 11. Only 10 of the lower ones were converged saddles that lead to the products, and those were at most 0.5 eV lower.", "As a test of the program alone, VASP made r²SCAN+rVV10 single points on the same structures for 1099 steps of smaller fragments without spin. Its barriers differed from our DFT code's by a mean 0.004 eV (0.6% of their mean size), and by at most 0.03."], "outcome": "The top is a saddle that was converged on DFT's forces, with a negative curvature along its mode. DFT relaxations from its two sides gave the structures before and after it. Those could stop at 0.05 eV/Å, so either may be a shelf and no true minimum. The Al–H distance is already 2.11 Å in the minimum before this saddle, as such a bond is stretched in the reactant too.", "top_above_the_reactants_eV": {"rev-vdW-DF2": 0.31, "r²SCAN+rVV10": 0.34, "optB88-vdW": 0.33, "RPBE": 0.31, "range": "0.03 eV, 9% of their mean size (0.03 eV without RPBE)"}, "top_above_the_free_molecule_eV": {"rev-vdW-DF2": -2.55, "r²SCAN+rVV10": -2.89, "optB88-vdW": -2.45, "RPBE": -1.82, "range": "1.07 eV, 44% of their mean size (0.44 eV without RPBE)", "signs": "agree"}, "reaction_energy_eV": {"rev-vdW-DF2": -0.04, "r²SCAN+rVV10": -0.11, "optB88-vdW": 0.06, "RPBE": 0.06, "range": "0.17 eV, of values near zero (0.17 eV without RPBE)", "signs": "differ"}, "rates": {"about": "By transition-state theory, at kT/h over the highest in free energy of the top and the two sides, with no tunnelling, diffusion or count of equivalent paths. Where two fragments meet, a constant is per site, and is to be multiplied by both coverages. The adsorbate's atoms vibrate harmonically on a rigid slab, with imaginary modes and those under 50 cm⁻¹ raised to that, which understates the entropy of what is loosely bound.", "°C": [200, 300, 400], "forward": {"rev-vdW-DF2_zero_point_change_to_the_top_eV": -0.07, "rev-vdW-DF2_prefactor_over_the_top_at_300_°C_per_s": "1.4e+13", "log10_rate_constant_per_s": {"rev-vdW-DF2": [10.5, 11.0, 11.4], "r²SCAN+rVV10": [10.2, 10.7, 11.1], "optB88-vdW": [10.3, 10.8, 11.2], "RPBE": [10.4, 11.0, 11.3], "range": [0.3, 0.3, 0.3], "range_without_RPBE": [0.3, 0.3, 0.3]}}, "backward": {"rev-vdW-DF2_zero_point_change_to_the_top_eV": -0.09, "rev-vdW-DF2_prefactor_over_the_top_at_300_°C_per_s": "2.4e+13", "log10_rate_constant_per_s": {"rev-vdW-DF2": [10.7, 11.2, 11.6], "r²SCAN+rVV10": [9.6, 10.3, 10.8], "optB88-vdW": [11.5, 11.8, 12.1], "RPBE": [11.6, 12.0, 12.2], "range": [2.0, 1.7, 1.4], "range_without_RPBE": [1.9, 1.5, 1.3]}}, "from_the_gas": {"about": "Of an ideal gas that is trapped at every collision, and then either leaves or takes this step, on 15 sites a nm².", "collisions_per_site_and_s_at_10_Pa": [11000.0, 9600.0, 8900.0], "log10_chance_per_collision": {"rev-vdW-DF2": [0.0, 0.0, 0.0], "r²SCAN+rVV10": [0.0, 0.0, 0.0], "optB88-vdW": [0.0, 0.0, 0.0], "RPBE": [0.0, 0.0, 0.0], "range": [0.0, 0.0, 0.0], "range_without_RPBE": [0.0, 0.0, 0.0]}}}, "in_rev-vdW-DF2": {"apart": {"AlH(CH3)2*": "Al to 2 Al and 2 Ir; H to 1 Ir", "Al(CH3)2*": "Al to 2 Al and 2 Ir; C to 1 Ir", "H*": "H to 1 Ir"}, "along_the_path": {"before": {"eV_against_the_top_on_the_structures_mesh": -0.34, "parting_Al1–H10_Å": 2.11, "bonded": "Al to 2 Al and 2 Ir; H to 1 Ir"}, "top": {"eV_against_the_top_on_the_structures_mesh": 0.0, "parting_Al1–H10_Å": 3.62, "bonded": "Al to 2 Al and 2 Ir; H to 1 Ir"}, "after": {"eV_against_the_top_on_the_structures_mesh": -0.28, "parting_Al1–H10_Å": 4.65, "bonded": "Al to 2 Al and 2 Ir; H to 1 Ir"}}, "at_the_top": {"bonds_to_the_slab_Å": {"Al1–Ir(s)": [2.58, 2.73], "Al1–Al(s)": [2.97, 2.98], "H10–Ir(s)": [1.71]}, "own_bonds_Å": {"Al1–C2": 1.99, "Al1–C6": 1.99}, "bader_charge_e": 0.45, "bader_charges_e": {"Al1": 2.12, "C2": -0.72, "C6": -0.72}, "work_function_eV": {"clean": 5.22, "with_it": 5.13}, "d_band_centre_of_the_bonded_atoms_when_clean_eV": -1.69, "largest_move_of_a_slab_atom_Å": 0.12, "wavenumbers_cm-1": "520i 42 54 65 101 103 146 150 153 231 327 551 556 567 606 635 701 1168 1177 1377 1380 1387 1392 1578 2904 2906 2974 2975 2980 2981", "structure_Å": "Al1 0.00 0.00 2.02; C2 1.28 -1.04 3.12; H3 1.76 -0.34 3.83; H4 2.09 -1.59 2.62; H5 0.71 -1.78 3.72; C6 -1.39 0.89 3.13; H7 -0.87 1.57 3.83; H8 -1.90 0.12 3.73; H9 -2.17 1.48 2.63; H10 -1.71 -3.05 1.07; Al(s) -1.85 1.11 -0.03; Al(s) 1.67 -1.38 -0.03; Ir(s) 0.79 1.11 -0.17; Ir(s) -0.95 -1.35 -0.16; Ir(s) -2.65 -3.73 -0.19"}}, "doubts": ["Some of these results are doubtful; see the notes after them."], "notes_on_the_results": {"doubts": ["AlH(CH3)2* is 0.72 eV higher in rev-vdW-DF2 in the lowest pose found with no bond past the usual limit.", "On PET-MAD the molecule broke as it landed in 61 of 112 tries, so it probably also has a faster way to split than this one."]}, "run_times": ["a search for a fragment's poses with the learned potential PET-MAD (74 atoms): 542 s on 16 vCPUs (AMD EPYC).", "a search for a step's saddles with the learned potential PET-MAD, 2 runs (74 atoms): 888 to 994 s each on 16 vCPUs (AMD EPYC, Intel Xeon).", "rev-vdW-DF2 search for a saddle and its ends in our DFT code, with the learned potential PET-MAD choosing the steps, 6 runs (74 atoms): 105 to 1,432 s each on 16 vCPUs (AMD EPYC, Intel Xeon).", "rev-vdW-DF2 relaxation of a slab in our DFT code (64 atoms): 18 s on 16 vCPUs (AMD EPYC).", "rev-vdW-DF2 single point on a slab in our DFT code, with a search for lower electronic states, 3 runs (64 to 74 atoms): 13 to 283 s each on 16 vCPUs (AMD EPYC, Intel Xeon).", "r²SCAN+rVV10 single point on a slab in our DFT code, with a search for lower electronic states, 2 runs (64 to 74 atoms): 79 to 177 s each on 16 vCPUs (AMD EPYC, Intel Xeon).", "optB88-vdW single point on a slab in our DFT code, with a search for lower electronic states, 2 runs (64 to 74 atoms): 30 to 89 s each on 16 vCPUs (AMD EPYC, Intel Xeon).", "RPBE single point on a slab in our DFT code, with a search for lower electronic states, 2 runs (64 to 74 atoms): 19 to 31 s each on 16 vCPUs (AMD EPYC).", "searches for saddles and their ends with a learned potential, and not DFT (74 atoms): 19 s on one shared H100.", "rev-vdW-DF2 force constants of an adsorbate by finite differences in our DFT code, 2 runs (74 atoms): 479 to 860 s each on 16 vCPUs (Intel Xeon)."]}